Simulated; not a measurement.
{"formula": "Ca2Au6Ge", "space_group": "P-3m1", "property": "Mössbauer parameters", "of": {"nucleus": "197Au"}, "method": {"name": "r²SCAN", "program": "dft", "known_error": "Those of linear gold(I) were 11 to 38% too small, and those of square-planar gold(III) up to 1.9 mm/s off, most of all where the measured one is near zero."}, "notes": ["Spin–orbit coupling is left out, which can move the gradients at and beside Au. In our tests it moved some heavy elements' by next to nothing, and Bi's in Bi₂Se₃ by over half.", "The line was fitted to shifts from −1.47 to +2.45 mm/s, so one outside that range may be further off."], "values": {"sites": {"Au": {"isomer_shift_mm_per_s": null, "quadrupole_splitting_mm_per_s": -1.17, "Vzz_1e21_V_per_m2": -11.0, "asymmetry": 0.23, "Vzz_axis": "at 35° to its shortest bond (to Ge)"}}}, "structure": {"cell": {"a": 6.187, "c": 5.564}, "sites": [["Ca", "2d", "1/3", "2/3", 0.1738], ["Au", "6i", 0.1819, 0.8181, 0.6891], ["Ge", "1a", 0, 0, 0]], "relaxed_in": "r²SCAN", "starting_structure": "a calculated one from the Alexandria database"}, "ground_state": {"method": "r²SCAN", "program": "dft", "energy_above_hull_meV_per_atom": 32, "magnetic_order": "none"}, "notes_on_the_results": {"notes": ["The parameters are for atoms at rest. Velocities are for the γ ray of 77.3 keV. The splitting has the sign of eQVzz, for the ground level's tabulated quadrupole moment Q of +547 mb (Stone, IAEA, INDC(NDS)-0833, 2021).", "At Au the isomer shift comes out as +3.37 mm/s.", "By Löwdin's projections in the DFT code, Au's d orbitals hold 9.71 electrons, and dxy + dx²−y² − (dxz + dyz)/2 − dz² is +0.03, with z along the axis of Vzz. These counts move charge from anions to cations, so they compare only between sites with like neighbours, and to about 0.03 electron. A positive imbalance makes Vzz more positive, but uneven p orbitals, which aren't counted, often outweigh it.", "The isomer shift is against a source in Pt, from the density at the nucleus by a straight line that is fitted to the measured shifts of 12 sites. It misses those by nearly a fifth of their range, so the shift isn't given as a value."]}, "run_times": {"this_property": ["r²SCAN single point with electric field gradients (9 atoms, 2,535 k-points): 4.1 min on 4 vCPUs (Intel Xeon).", "r²SCAN single point with electric field gradients on a coarser k-mesh as a check (9 atoms, 1,296 k-points): 1.9 min on 4 vCPUs (Intel Xeon).", "r²SCAN single point (9 atoms, 576 k-points): 25 s on 4 vCPUs (AMD EPYC).", "Together these used 26 vCPU-minutes."]}}